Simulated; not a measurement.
{"formula": "ScNi6Ge4", "space_group": "P-6m2", "property": "Bader charges", "method": {"name": "r²SCAN, with Bader's analysis of the density", "program": "our DFT code", "known_error": "In our tests on over 100 crystals, our DFT code's and VASP's mean charges of an element differed by 0.01 e in the median, and by about 0.3 e at most, in perchlorates, where our DFT code's match a calculation with all the electrons."}, "notes": ["Sites are numbered by element in the order of the structure's list, and are given only where an element's atoms differ by 0.05 e or more.", "A Bader charge is not an oxidation state: in a salt it's usually smaller, and in an alloy it also counts how the atoms share the space.", "Our own script averages the atoms' charges, and gives any maximum of the density on a bond between two like atoms of a non-metal or metalloid to those atoms.", "Electrons between the atoms, as in an electride, count as an atom's unless the density has a maximum there."], "values": {"mean_charges_e": {"Sc": 1.6, "Ni": -0.18, "Ge": -0.13}, "charges_of_unlike_sites_e": {"Ni1": -0.1, "Ni2": -0.26, "Ge1": 0.0, "Ge2": -0.18}, "mean_basin_volumes_Å3": {"Sc": 11.1, "Ni": 12.2, "Ge": 14.8}}, "structure": {"cell": {"a": 6.747, "c": 3.64}, "sites": [["Sc", "1a", 0, 0, 0], ["Ni", "3j", 0.5365, 0.4635, 0], ["Ni", "3k", 0.2035, 0.7965, 0.5], ["Ge", "1c", "1/3", "2/3", 0], ["Ge", "3k", 0.8125, 0.1875, 0.5]], "relaxed_in": "r²SCAN", "starting_structure": "a calculated one from the Open Quantum Materials Database"}, "ground_state": {"method": "r²SCAN", "program": "our DFT code", "energy_above_hull_meV_per_atom": 0, "magnetic_order": "none"}, "run_times": {"this_property": ["Our DFT code, r²SCAN single point with Bader charges (11 atoms, 896 k-points): 90 s on 4 vCPUs (AMD EPYC)."]}}